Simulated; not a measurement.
{"formula": "K4BeAs2", "space_group": "R-3m", "property": "electronic permittivity and Born charges", "method": {"name": "HSE06 perturbation theory, with the ions held, on the structure from r²SCAN+rVV10", "program": "dft", "known_error": "In our tests of HSE06 on 19 crystals without moments, the electronic permittivity was typically 2% from the measured one, and at worst 35% too low."}, "notes": ["Those differ slightly, which adds to the error of any difference between the runs, and can by itself fail a check.", "The indices and the reflectance, at normal incidence, hold well below the gap and above the vibrations, and the polarisability is by Clausius and Mossotti's relation. A single permittivity is a mean over directions, and the single index and the reflectance follow from the mean electronic permittivity. The principal indices are listed lowest first, and the birefringence is their spread.", "Tensors have x along a and y in the plane of a and b, and a Born tensor is that of the atom at its site's listed position, with a row for each direction of the field. An element's sites are numbered in the structure's order.", "The structure's stability wasn't tested in HSE06.", "The remaining notes are on the crystal's structure and ground state.", "The gap in r²SCAN+rVV10 is typically 20 to 30% too narrow, by our tests."], "caution": "Some of these results are doubtful; see the notes after them.", "structure": {"cell": {"a": 5.631, "c": 25.733}, "sites": [["K", "6c", 0, 0, 0.2085], ["K", "6c", 0, 0, 0.3756], ["Be", "3a", 0, 0, 0], ["As", "6c", 0, 0, 0.0803]], "relaxed_in": "r²SCAN+rVV10", "starting_structure": "a measured one from the Crystallography Open Database"}, "values": {"electronic_permittivity": 4.15, "refractive_index": 2.04, "principal_refractive_indices": [1.972, 1.972, 2.165], "birefringence": 0.193, "reflectance_below_the_gap": 0.117, "electronic_polarisability_Å3_per_formula_unit": 28.8, "electronic_permittivity_tensor": [[3.89, 0, 0], [0, 3.89, 0], [0, 0, 4.69]], "born_charges_e": [{"site": "K1", "mean": 1.04, "tensor": [[0.9, 0, 0], [0, 0.9, 0], [0, 0, 1.32]]}, {"site": "K2", "mean": 0.94, "tensor": [[1.07, 0, 0], [0, 1.07, 0], [0, 0, 0.67]]}, {"site": "Be", "mean": 0.18, "tensor": [[-0.68, 0, 0], [0, -0.68, 0], [0, 0, 1.91]]}, {"site": "As", "mean": -2.07, "tensor": [[-1.63, 0, 0], [0, -1.63, 0], [0, 0, -2.94]]}]}, "ground_state": {"method": "r²SCAN+rVV10", "program": "dft", "energy_above_hull_meV_per_atom": 0, "magnetic_order": "none"}, "notes_on_the_results": {"notes": ["The field's k-mesh was a little too coarse. So HSE06's response is corrected by two thirds of the change that r²SCAN shows from that mesh to a converged one, since HSE06's electronic permittivity changed by about that share in our tests. Uncorrected, the mean electronic permittivity is 4.12.", "Where the gap without exact exchange is narrow or closed, as it is here, HSE06's electronic permittivity can be far off."]}, "run_times": {"this_property": ["HSE06 single point (7 atoms, 32 k-points): 12 s on 16 vCPUs (AMD EPYC).", "HSE06 DFPT permittivity and Born charges with their ground state (7 atoms, 32 k-points): 5.0 min on 16 vCPUs (AMD EPYC).", "r²SCAN DFPT permittivity and Born charges with their ground state (7 atoms, 32 k-points): 49 s on 4 vCPUs (AMD EPYC).", "r²SCAN DFPT permittivity and Born charges with their ground state (7 atoms, 108 k-points, further k-points of its own for the field's response): 14 s on 16 vCPUs (AMD EPYC).", "Together these used 90 vCPU-minutes."]}}